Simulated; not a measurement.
{"formula": "V2O5", "space_group": "C2/c", "property": "Seebeck coefficient against doping and temperature", "of": {"carriers": "holes"}, "method": {"name": "Boltzmann equation at a constant relaxation time, on HSE06's bands with spin–orbit coupling, as our own script fitted them to its levels and r²SCAN's", "program": "The DFT code and BoltzTraP2 26.3.1"}, "notes": ["BoltzTraP2 interpolated the bands from 377 k-points that symmetry leaves distinct, and misses further points near the edges by about 2 meV.", "Each mass is that of one parabolic band with as many holes and the same conductivity or Seebeck coefficient.", "The values without an axis are for grains of all orientations side by side. In so low a symmetry the axes are the conductivity's principal ones, which are found anew at each doping and temperature.", "While one sign of carrier conducts, the coefficient depends on how the relaxation time changes with energy, and not on its length. The second set of values has scattering in proportion to the density of states, which in doped crystals missed measurements by more, nearly always falling short, and sometimes had the wrong sign.", "Doping only moves the Fermi level in the static crystal's bands, which is crude at 10²¹ per cm³. Phonon drag and polarons are left out, and whether the crystal can be so doped or so heated isn't calculated.", "The remaining notes are on the crystal's structure and ground state.", "A real form can lie above another if it is made at high pressure or temperature. DFT can also misrank two forms, as r²SCAN puts rutile above anatase, and hcp Co above bcc.", "The gap in r²SCAN is typically 20 to 30% too narrow, by our tests."], "caution": "Some of these results are doubtful; see the notes after them.", "structure": {"cell": {"a": 11.847, "b": 4.647, "c": 5.344, "beta": 103.82}, "sites": [["V", "8f", 0.1413, 0.239, 0.2401], ["O", "4e", 0, 0.1146, 0.25], ["O", "8f", 0.1094, 0.4378, 0.9822], ["O", "8f", 0.2039, 0.0679, 0.6327]], "relaxed_in": "r²SCAN", "starting_structure": "a calculated one from the Materials Project"}, "values": {"net_doping_per_cm3": [1e+18, 1e+19, 1e+20, 1e+21], "seebeck_coefficient_microvolt_per_K": {"300 K": [629, 431, 238, 79], "600 K": [730, 532, 336, 165], "900 K": [803, 605, 409, 226]}, "seebeck_coefficient_with_scattering_by_density_of_states_microvolt_per_K": {"300 K": [577, 379, 191, 38], "600 K": [664, 466, 270, 91], "900 K": [722, 523, 326, 140]}, "seebeck_coefficient_by_axis_microvolt_per_K": {"best conducting": {"300 K": [642, 444, 250, 86], "600 K": [735, 537, 341, 162], "900 K": [796, 597, 400, 212]}, "second": {"300 K": [613, 416, 223, 76], "600 K": [730, 532, 338, 180], "900 K": [821, 623, 427, 249]}, "third": {"300 K": [633, 435, 240, 67], "600 K": [718, 519, 323, 143], "900 K": [784, 586, 389, 205]}}, "conductivity_over_relaxation_time_1e18_per_ohm_m_s": {"300 K": [0.014, 0.14, 1.3, 10], "600 K": [0.011, 0.11, 1.1, 9.3], "900 K": [0.009, 0.09, 0.9, 8.3]}, "conductivity_over_relaxation_time_by_axis_1e18_per_ohm_m_s": {"best conducting": {"300 K": [0.017, 0.17, 1.7, 15], "600 K": [0.015, 0.15, 1.5, 13], "900 K": [0.012, 0.12, 1.2, 11]}, "second": {"300 K": [0.016, 0.16, 1.5, 10], "600 K": [0.012, 0.12, 1.2, 9.9], "900 K": [0.01, 0.1, 1.0, 9.8]}, "third": {"300 K": [0.0072, 0.072, 0.71, 5.6], "600 K": [0.0056, 0.056, 0.55, 4.5], "900 K": [0.0043, 0.043, 0.43, 3.7]}}, "fermi_level_below_the_valence_band_top_eV": {"300 K": [-0.13, -0.07, 0.0, 0.1], "600 K": [-0.32, -0.2, -0.07, 0.07], "900 K": [-0.53, -0.35, -0.17, 0.03]}, "conductivity_mass_in_electron_masses": {"300 K": [2.1, 2.1, 2.2, 2.7], "600 K": [2.6, 2.6, 2.7, 3.0], "900 K": [3.1, 3.1, 3.1, 3.4]}, "seebeck_mass_in_electron_masses": {"300 K": [2.9, 2.9, 2.8, 2.8], "600 K": [3.1, 3.1, 3.2, 3.5], "900 K": [3.7, 3.7, 3.7, 4.0]}, "highest_power_factor_over_relaxation_time_1e10_W_per_m_K2_s": {"300 K": 8.6, "600 K": 25, "900 K": 42}, "doping_at_that_power_factor_per_cm3": {"300 K": 3e+20, "600 K": 1e+21, "900 K": 1e+21}, "seebeck_coefficient_at_that_power_factor_microvolt_per_K": {"300 K": 157, "600 K": 165, "900 K": 226}, "gap_of_these_bands_eV": 2.63}, "ground_state": {"method": "r²SCAN", "program": "dft", "energy_above_hull_meV_per_atom": 49, "magnetic_order": "none"}, "notes_on_the_results": {"notes": ["The bands are r²SCAN's, corrected by a fit to HSE06's own levels at 43 k-points. Near the edges the fit misses a point that is left out of it by about 6 meV, on average.", "The bands have a gap of 2.63 eV, against a gap of 1.64 eV in r²SCAN with spin–orbit coupling.", "Within 0.3 eV of their top, the valence bands have maxima at a point near k = (0.31, 0, −0.11) (2 valleys), at a point near k = (0.48, 0, 0.21) (2 valleys, 0.23 eV lower) and at a point near k = (0.6, 0, −0.38) (2 valleys, 0.28 eV lower). Here k is in the reciprocal axes of the conventional cell. Valleys with a barrier of under 15 meV between them count as one.", "The highest power factor is sought among the dopings of 10¹⁷ to 10²¹ per cm³ that give the coefficient the carriers' own sign, and leave the Fermi level within 0.5 eV of the gap. At 600 and 900 K it is still rising at one of those limits.", "The remaining notes are on the crystal's structure and ground state.", "The crystal lies 49 meV per atom above another structure of this formula, one from our own calculations in space group P4/n."], "on_the_method": {"known_error": "In our only tests with gaps over 1 eV in r²SCAN, on three oxides and TiCoSb, whose gaps reach 2.2 eV, it fell short of all 14 measured coefficients, typically by a third."}}, "run_times": {"this_property": ["r²SCAN+SOC single point with band energies, 7 runs (14 atoms, 64 k-points): from 8 s (bands at 13 k-points) to 20 s (bands at 91 k-points) on 16 vCPUs (AMD EPYC), summing to 96 s.", "Gaussian-process model of a hybrid's correction to the bands, 3 runs: 1 to 2 s each on 4 vCPUs (AMD EPYC), summing to 5 s.", "HSE06+SOC single point with band energies, 2 runs (14 atoms, 36 k-points, light settings): 85 s (bands at 12 k-points) and 94 s (bands at 18 k-points) on 16 vCPUs (AMD EPYC).", "BoltzTraP2, band interpolation and Boltzmann transport (14 atoms, 12 bands, 377 irreducible k-points): 9 s on 4 vCPUs (AMD EPYC).", "BoltzTraP2, band interpolation and search for valleys (14 atoms, 12 bands, 377 irreducible k-points): 4 s on 4 vCPUs (AMD EPYC).", "Together these used 75 vCPU-minutes."]}}